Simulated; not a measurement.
{"formula": "RuSe2", "space_group": "Pa-3", "property": "point defect", "of": {"defect": "N on Se's site"}, "method": {"name": "HSE06 supercell at one k-point, with the atoms held where r²SCAN left them after a search in PBEsol, and corrected for its size", "program": "VASP 6.6.1, with our DFT code for the band gap and the permittivities, and pydefect 0.10.1 for the correction"}, "notes": ["Only the nearest neighbours are listed, so longer bonds may be left out."], "caution": "Some of these results are doubtful; see the notes after them.", "values": {"host_band_gap_eV": 1.26, "stable_charges": [3, 2, 1, 0, -1], "transition_levels": [{"charges": "+3/+2", "above_valence_band_eV": 0.35, "below_conduction_band_eV": 0.91}, {"charges": "+2/+1", "above_valence_band_eV": 0.62, "below_conduction_band_eV": 0.64}, {"charges": "+1/0", "above_valence_band_eV": 0.71, "below_conduction_band_eV": 0.55}, {"charges": "0/-1", "above_valence_band_eV": 0.91, "below_conduction_band_eV": 0.36}]}, "structure": {"cell": {"a": 5.971}, "sites": [["Ru", "4a", 0, 0, 0], ["Se", "8c", 0.3803, 0.3803, 0.3803]], "relaxed_in": "r²SCAN", "starting_structure": "a measured one from the Crystallography Open Database"}, "ground_state": {"method": "r²SCAN", "program": "our DFT code", "energy_above_hull_meV_per_atom": 0, "magnetic_order": "none"}, "notes_on_the_results": {"notes": ["Charges from +3 to −1 were calculated, in a supercell of 48 atoms whose images lie 10.3 Å apart. There, at one mean-value k-point, away from Γ, VASP relaxed 16 defect structures with PBEsol, and then, with r²SCAN, the best at each charge that the defect held. A relaxation stops, often at its first step in the second functional, once it is predicted to gain under 4 meV more in the first or 8 meV in the second, and that gain is counted. One that runs out of steps may have up to 50 meV left. The size correction (after Kumagai and Oba) uses a static permittivity of 21.", "VASP then ran HSE06 on five of the defect's structures and on the perfect cell, with the atoms held. Those are the states that were stable in r²SCAN or might become so, and the hybrid hasn't tested any other charge. The valence-band top is the perfect cell's highest level, moved by r²SCAN's step from its k-point to the true top, and the gap of 1.3 eV is HSE06's by our DFT code.", "As the Fermi level rises through the gap, the defect's charge goes from +3 to +2, then +1, then 0, then −1. (+3/+2) lies 0.35 eV above the valence-band top and 0.91 eV below the conduction-band bottom. (+2/+1) lies 0.62 eV above the valence-band top and 0.64 eV below the conduction-band bottom. (+1/0) lies 0.71 eV above the valence-band top and 0.55 eV below the conduction-band bottom. (0/−1) lies 0.91 eV above the valence-band top and 0.36 eV below the conduction-band bottom.", "Counting from the valence-band top, the study from r²SCAN's energies, in the same gap, has (+3/+2) at 0.53 eV; (+2/+1) at 0.75 eV; (+1/−1) at 1.05 eV.", "At a charge of −1, it has 1 Se at 1.98 Å and 3 Ru at 2.39 to 2.43 Å, where Se had 1 Se at 2.48 Å and 3 Ru at 2.49 Å. At a charge of 0, with one unpaired electron and 72% of the atoms' spin on one N and one Ru, it has 2 Ru at 2.07 to 2.23 Å and 1 Se at 2.10 Å, where Se had 1 Se at 2.48 Å and 3 Ru at 2.49 Å (of which 1 Ru is now 2.98 Å away), and lies 0.5 Å off the site. At a charge of +1, it has 2 Ru at 1.87 to 1.91 Å and 1 Se at 2.59 Å, where Se had 1 Se at 2.48 Å and 3 Ru at 2.49 Å (of which 1 Ru is now 3.24 Å away), and lies 0.7 Å off the site. At a charge of +2, with one unpaired electron and 89% of the atoms' spin on one Se and four Ru, it has 2 Ru at 1.84 Å, where Se had 1 Se at 2.48 Å and 3 Ru at 2.49 Å (of which 1 Ru is now 3.29 Å away and 1 Se is now 2.90 Å away), and lies 0.8 Å off the site. At a charge of +3, it has 2 Ru at 1.82 Å, where Se had 1 Se at 2.48 Å and 3 Ru at 2.49 Å (of which 1 Ru is now 3.31 Å away and 1 Se is now 3.04 Å away), and lies 0.8 Å off the site.", "At a charge of +3, HSE06 leaves a force of 0.7 eV/Å, net of any in the perfect cell, on an atom, so that state might gain up to some tenths of an eV by relaxing.", "The charges +1 and 0 are stable by 0.10 eV at most, which is within this method's error, so they may not all be stable.", "The remaining notes are on the crystal's structure and ground state.", "At its size, the gap in r²SCAN is typically 20 to 40% too narrow, by our tests, and can be under half the real one."], "on_the_method": {"known_error": "Only two deep acceptors' levels were checked, which were 0.06 and 0.13 eV deeper than measured."}}, "run_times": {"this_property": ["Our DFT code, r²SCAN single point (12 atoms, 54 k-points): 4 s on 4 vCPUs (AMD EPYC).", "Our DFT code, HSE06 single point (12 atoms, 5×5×5 k-mesh): 40 s on 16 vCPUs (Intel Xeon).", "Our DFT code, r²SCAN single point with band energies (12 atoms, 5×5×5 k-mesh, bands at 4 k-points): 4 s on 4 vCPUs (AMD EPYC).", "Our DFT code, r²SCAN DFPT Γ-point phonons, permittivity and Born charges with their ground state (12 atoms, 108 k-points, further k-points of its own for the field's response): 57 s on 16 vCPUs (AMD EPYC).", "pydefect, finite-size charge corrections, 21 runs: 1 to 3 s each on 4 vCPUs (AMD EPYC), summing to 26 s.", "Its runs, timed or not, include those on the perfect crystal, and the semilocal search for the defect's structures."]}}